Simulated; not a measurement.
{"formula": "ZnSiAs2", "space_group": "I-42d", "property": "formation and cohesive energy", "units": {"formation energy": "eV per atom", "cohesive energy": "eV per atom"}, "notes": ["These energies are for 0 K, without zero-point motion, and without spin–orbit coupling unless their method names it.", "The starting structure is a calculated one from the Materials Project, with 8 atoms in the primitive cell.", "A method without structure_from relaxed the crystal itself. Its time sums all of its runs on this crystal, with any search of magnetic orders. A method with structure_from starts from that ground state, whose runs its time leaves out, and so does one with relaxed_again_from, which then relaxes the crystal by its own method. Runs on elements and free atoms, which many crystals share, are mostly left out too. Machines differ, so like runs' times can differ severalfold. K-points are counted before symmetry."], "calculated": {"the local density approximation": [{"method": "LDA", "program": "dft", "notes": ["Its PAW files were made for PBE, and in tests two programs' LDA formation energies typically differed by 0.01 eV per atom, and by 0.02 in oxides."], "values": {"formation energy": -0.183}, "vCPU_hours": 0.078, "longest_run": "LDA single point with band energies (8 atoms, 147 k-points, bands at 90 k-points): 24 s on 4 vCPUs (Intel Xeon)"}], "GGAs": [{"method": "BLYP", "program": "dft", "values": {"formation energy": -0.204}, "vCPU_hours": 0.12, "longest_run": "BLYP relaxation (8 atoms, 5×5×5 k-mesh, 3 steps): 22 s on 4 vCPUs (Intel Xeon)"}, {"method": "PBE", "program": "dft", "values": {"formation energy": -0.2}, "vCPU_hours": 0.091, "longest_run": "PBE single point with band energies (8 atoms, 147 k-points, bands at 70 k-points): 22 s on 4 vCPUs (Intel Xeon)"}, {"method": "PBEsol", "program": "dft", "values": {"formation energy": -0.175}, "vCPU_hours": 0.06, "longest_run": "PBEsol relaxation (8 atoms, 75 k-points, 4 steps): 13 s on 4 vCPUs (AMD EPYC)"}, {"method": "revPBE", "program": "dft", "values": {"formation energy": -0.177}, "vCPU_hours": 0.096, "longest_run": "revPBE relaxation (8 atoms, 75 k-points, 7 steps): 23 s on 4 vCPUs (AMD EPYC)"}, {"method": "RPBE", "program": "dft", "values": {"formation energy": -0.172}, "vCPU_hours": 0.09, "longest_run": "RPBE relaxation (8 atoms, 75 k-points, 6 steps): 20 s on 4 vCPUs (AMD EPYC)"}], "GGAs with dispersion forces": [{"method": "PBE+D3", "program": "dft", "values": {"formation energy": -0.156}, "vCPU_hours": 0.05, "longest_run": "PBE+D3 single point (8 atoms, 75 k-points, spin-polarised): 11 s on 4 vCPUs (AMD EPYC)"}, {"method": "revPBE+D3", "program": "dft", "values": {"formation energy": -0.12}, "vCPU_hours": 0.054, "longest_run": "revPBE+D3 relaxation (8 atoms, 75 k-points, 4 steps): 17 s on 4 vCPUs (Intel Xeon)"}], "meta-GGAs": [{"method": "r²SCAN", "program": "dft", "values": {"formation energy": -0.279, "cohesive energy": 3.25}, "vCPU_hours": 0.073, "longest_run": "r²SCAN single point (8 atoms, 75 k-points, spin-polarised): 21 s on 4 vCPUs (AMD EPYC)", "notes_on_the_results": {"notes": ["Its formation energy is from hcp Zn (space group P6_3/mmc), Si (space group Fd-3m) and black As (space group Cmce, not its usual form)."]}}, {"method": "r²SCAN+D3", "program": "dft", "values": {"formation energy": -0.27}, "vCPU_hours": 0.084, "longest_run": "r²SCAN+D3 single point (8 atoms, 75 k-points, spin-polarised): 25 s on 4 vCPUs (AMD EPYC)"}, {"method": "r²SCAN+D4", "program": "dft", "values": {"formation energy": -0.278}, "vCPU_hours": 0.1, "longest_run": "r²SCAN+D4 relaxation (8 atoms, 75 k-points, 4 steps): 25 s on 4 vCPUs (Intel Xeon)"}, {"method": "r²SCAN+rVV10", "program": "dft", "values": {"formation energy": -0.268, "cohesive energy": 3.42}, "vCPU_hours": 0.16, "longest_run": "r²SCAN+rVV10 relaxation (8 atoms, 75 k-points, 4 steps): 50 s on 4 vCPUs (Intel Xeon)"}], "hybrid functionals": [{"method": "B3LYP", "program": "dft", "values": {"formation energy": -0.273}, "vCPU_hours": 0.83, "longest_run": "B3LYP relaxation (8 atoms, 32 k-points, 5 steps): 2.2 min on 16 vCPUs (AMD EPYC)"}, {"method": "HSE06", "program": "dft", "values": {"formation energy": -0.272}, "vCPU_hours": 0.85, "longest_run": "HSE06 relaxation (8 atoms, 32 k-points, 4 steps): 2.0 min on 16 vCPUs (AMD EPYC)"}, {"method": "HSE06+D3", "program": "dft", "values": {"formation energy": -0.24}, "vCPU_hours": 0.97, "longest_run": "HSE06+D3 relaxation (8 atoms, 32 k-points, 4 steps): 1.9 min on 16 vCPUs (Intel Xeon)"}, {"method": "HSEsol", "program": "dft", "values": {"formation energy": -0.278}, "vCPU_hours": 0.9, "longest_run": "HSEsol relaxation (8 atoms, 32 k-points, 4 steps): 1.9 min on 16 vCPUs (Intel Xeon)"}, {"method": "PBE0", "program": "dft", "values": {"formation energy": -0.277}, "vCPU_hours": 0.99, "longest_run": "PBE0 relaxation (8 atoms, 32 k-points, 4 steps): 1.9 min on 16 vCPUs (Intel Xeon)"}, {"method": "r²SCAN0", "program": "dft", "values": {"formation energy": -0.332}, "vCPU_hours": 1.0, "longest_run": "r²SCAN0 relaxation (8 atoms, 32 k-points, 4 steps): 2.1 min on 16 vCPUs (Intel Xeon)"}, {"method": "r²SCANh", "program": "dft", "values": {"formation energy": -0.3}, "vCPU_hours": 0.52, "longest_run": "r²SCANh single point with band energies (8 atoms, 5×5×5 k-mesh, bands at 3 k-points): 56 s on 16 vCPUs (AMD EPYC)"}]}}